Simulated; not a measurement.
{"formula": "YSc6Se8", "space_group": "Fm-3m", "property": "electric field gradients and quadrupole couplings", "method": {"name": "r²SCAN", "program": "dft", "known_error": "In our tests on 74 crystals, 83 quadrupole couplings of various elements lay typically 10% from the measured ones, and within 25% four times in five, though small ones can be far off."}, "notes": ["The gradients are for atoms at rest. Vzz is the tensor's principal value of largest size. A coupling is the size of eQVzz/h, for the isotope's tabulated quadrupole moment Q (Stone, IAEA, INDC(NDS)-0833, 2021). A site's number counts its element's sites in the structure's order."], "caution": "Some of these results are doubtful; see the notes after them.", "values": {"sites": {"Y": {"Vzz_1e21_V_per_m2": 0.0}, "Sc": {"Vzz_1e21_V_per_m2": -0.44, "asymmetry": 0.24, "Vzz_axis": "along ⟨110⟩", "isotope": "45Sc", "quadrupole_coupling_size_MHz": 2.37, "highest_NQR_line_MHz": 0.504}, "Se1": {"Vzz_1e21_V_per_m2": 0.0}, "Se2": {"Vzz_1e21_V_per_m2": -5.88, "asymmetry": 0.0}}}, "structure": {"cell": {"a": 10.938}, "sites": [["Y", "4a", 0, 0, 0], ["Sc", "24d", 0, 0.25, 0.25], ["Se", "8c", 0.25, 0.25, 0.25], ["Se", "24e", 0.259, 0, 0]], "relaxed_in": "r²SCAN", "starting_structure": "a calculated one from the Alexandria database"}, "ground_state": {"method": "r²SCAN", "program": "dft", "energy_above_hull_meV_per_atom": 24, "magnetic_order": "none"}, "notes_on_the_results": {"notes": ["At Sc, a coarser mesh of k-points changes the gradient by 17%.", "At Se2, a coarser mesh of k-points may change the gradient by up to a quarter, or by 0.04 × 10²¹ V/m² where it is small."]}, "run_times": {"this_property": ["r²SCAN single point with electric field gradients (15 atoms, 9×9×9 k-mesh): 9 s on 16 vCPUs (AMD EPYC).", "r²SCAN single point with electric field gradients (15 atoms, 7×7×7 k-mesh): 19 s on 4 vCPUs (AMD EPYC).", "Together these used 3.7 vCPU-minutes."]}}